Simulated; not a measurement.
{"defect": "La in place of Si", "place": "0.6 Å into the amorphous SiO₂ from interface 1, amorphous La₂O₃ under amorphous SiO₂", "stack": "amorphous La₂O₃ on amorphous SiO₂", "series": ["La on the Si site of amorphous SiO₂ in a stack of amorphous La₂O₃ on amorphous SiO₂, by its depth at interface 1, amorphous La₂O₃ under amorphous SiO₂"], "model": "The clean cell has 195 atoms and is 11.0 × 11.0 Å in the plane. It repeats 13 Å of amorphous La₂O₃ and 13 Å of amorphous SiO₂, with no vacuum. The periodic stack has 13 Å of amorphous La₂O₃ and 13 Å of amorphous SiO₂, with two abrupt interfaces and no hydrogen. Both glasses were melted and quenched together, with walls to keep their cations from mixing, on the learned potential NEP89, and then annealed on the learned potential PET-MAD, while a restraint kept the layers from polarising along the normal. This one was chosen from 8 that r²SCAN relaxed, by their energies, gaps, built-in fields and odd coordinations. r²SCAN aged it by keeping whichever of 280 local disturbances lowered it, and relaxed its atoms and its period at a fixed area. It is one model of many possible local structures.", "method": "Plane-wave PAW DFT in our DFT code, with waves that fade out about a cutoff of 510 eV and end at 561, the one k-point (¼, ¼, ¼) and 0.01 eV of Gaussian smearing. The meta-GGA r²SCAN and the screened hybrid HSE06 each relaxed all the atoms, at a fixed lattice. The learned potential PET-MAD, which knows no charge, relaxed 46 starts near this site and proposed 14 forms. Rough neutral single points, and then the relaxed states' orbitals, suggested which charges could be stable with the Fermi level between about -1.6 and 5.4 eV on HSE06's scale below. No charge past ±4 was tried, nor past ±2 in a cell that differs from the clean one only by an O atom or an added H. r²SCAN relaxed the likeliest forms, and some that were built by rule, with the charge +4, +2, +1, 0 or −1. In each charge that it held, it also relaxed any new form among the lowest two that another learned potential found from those forms and 32 or more distortions. That search had two rounds, whose starts and forms are counted together, repeats included. The second had more and other distortions, and handed up to twice as many forms to r²SCAN. HSE06 relaxed the lowest of them and further starts, with the charge 0 or −1. Each charge's lowest state was then solved again, in every functional, with a free spin and a search for lower electronic states. A charge counts only if it stays at the defect. Its periodic images are removed by this study's own solution of Komsa and Pasquarello's model, with a Gaussian charge and a fitted dipole between layers of calculated permittivity, lined up at the far atoms. As a check, HSE06 relaxed each state again in a cell of twice the area, without that search. A layer's band edges are calculated apart, in the same functional on a k-mesh, and lined up by the potential at its inner atoms. They are the bulk material's, and lack a thin layer's confinement, though a monolayer's are those of the lone sheet. A crystal's have r²SCAN's shift from spin–orbit coupling, which nothing else has, and a glass's lie in the tails of its bands. No energy has vibrations or temperature.", "known_errors": "Against 10 measured levels of dangling bonds at Si and SiC under SiO₂, HSE06 was 0.58 eV off on average (28% of the gap). That failed our check, as it did no better between like cases than predicting no change. On Si its +1/0 levels were on average 0.31 eV too low (28%), and its 0/−1 levels 0.13 eV too high (12%). On SiC those of a C adatom over a second-layer C, which may not be the measured centre, were 2.01 eV too high (62%). Against 46 measured levels of main-group defects in bulk crystals, placed in the middle of such stacks' channels, HSE06 gave a value for 43, and was 0.13 eV off on average (7% of the gap). That missed our marks, but beat predicting no change between like cases. Against 24 measured levels of transition metals placed likewise, HSE06 was 0.18 eV off on average (13% of the gap). That passed our check. Against 9 measured levels in insulators, which are less surely assigned, HSE06 gave a value for 7, and was 0.54 eV off on average (8% of the insulator's calculated gap), mostly too low. That missed our marks, but beat predicting no change between like cases. Against 36 measured valence offsets at insulators, HSE06 was 0.73 eV off on average (36% of their size), mostly too low. That missed our marks, but beat predicting no change between like cases. HSE06's isotropic hyperfine couplings were a median of 22% from 9 measured ones. That missed our marks, but beat predicting no change between like cases. A 4×4 k-mesh moved r²SCAN's formation energies of seven defects by up to 0.03 eV (about 1%) in a stack on Si that is 12 Å wide, and a Si vacancy's by 0.18 eV (about 5%) in one of 11 Å. The search for forms had one round unless the method says two, and it can miss a lower one, above all in a glass. After one round, a harder search put some charge over 0.1 eV lower in r²SCAN in 18 of 70 random defects, by 0.55 eV on average (19% of those formation energies) and up to 1.3. After two, a third round did so in 8 of 50 others, by 0.47 eV on average (23% of those formation energies) and up to 1.0. A state with fewer than two unpaired electrons had our DFT code's light search for lower electronic states, and its standard one lowered none of 180 such states. In 139 defects, VASP's r²SCAN levels on the same structures differed by 0.02 eV on average (0.8% of the first layer's HSE06 gap).", "notes": ["None of the other charges that were tried gave HSE06 a deep level in that range. This cell can't show a shallow level.", "The defect may have further levels in its own layer's wider gap, since a charge whose orbital lies in the bands of amorphous La₂O₃ can't be kept on it here.", "In the cell of twice the area, the stack rearranged far from the defect in charge −1, so that gives no check."], "conventions": "Edges, levels and orbitals count from each functional's own valence edge of amorphous La₂O₃, where that layer comes nearest to the defect. A formation energy has the Fermi level there, and exchanges atoms with double hcp La and Si. A solid element has its r²SCAN structure, a dense k-mesh, and no spin unless it's Cr, Mn, Fe, Co or Ni. A hybrid's energy for a metal is a doubtful zero, as the program often warned there of an unstable state, and its search lowered Co and Ni by 0.1 to 0.3 eV an atom. Atoms keep their numbers in the clean stack. The near atoms' places count from the defect's centre, with z across the layers. Each is at its periodic image nearest that, so a bond may cross the cell's edge. An IAO charge is an atom's charge in our DFT code's intrinsic atomic orbitals.", "the_site_in_the_clean_stack_in_HSE06": {"atoms": [{"atom": "Si107", "bonds_angstrom": ["O 1.592", "O 1.624", "O 1.639", "O 1.642"], "bond_angles_degrees": [101.0, 105.3, 109.5, 109.8, 115.1, 116.1], "iao_charge": 1.77}]}, "band_edges_eV": {"HSE06": {"amorphous La₂O₃": {"valence": 0.0, "conduction": 4.72}, "amorphous SiO₂": {"valence": -2.04, "conduction": 5.43}}, "HISS": {"amorphous La₂O₃": {"valence": 0.0, "conduction": 5.35}, "amorphous SiO₂": {"valence": -2.32, "conduction": 6.22}}, "TASK": {"amorphous La₂O₃": {"valence": 0.0, "conduction": 4.85}, "amorphous SiO₂": {"valence": -2.11, "conduction": 6.39}}, "r²SCAN": {"amorphous La₂O₃": {"valence": 0.0, "conduction": 3.73}, "amorphous SiO₂": {"valence": -1.84, "conduction": 4.52}}}, "lowest held charges as the Fermi level rises through the gap of amorphous La₂O₃": {"HSE06": ["−1"], "HISS": ["−1"], "TASK": ["−1"], "r²SCAN": ["−1"]}, "charge_states": [{"charge": "−1", "formation_energy_eV": {"HSE06": 2.43, "HISS": 3.05, "r²SCAN": 1.49}, "in_HSE06": {"net_spin_moment_mu_B": 0, "atoms": [{"atom": "La196", "bonds_angstrom": {"O64": 2.191, "O38": 2.233, "O185": 2.314, "O180": 2.451, "O166": 2.62, "O190": 2.76}, "iao_charge": 1.15}, {"atom": "La5", "bonds_angstrom": {"O48": 2.3, "O190": 2.306, "O186": 2.325, "O180": 2.433, "O181": 2.563, "O38": 2.858, "O78": 3.148}, "iao_charge": 1.18, "iao_charge_in_the_clean_stack": 1.2}, {"atom": "O54", "bonds_angstrom": {"Si94": 1.624, "La17": 2.623, "La4": 2.631}, "bond_angles_degrees": [92.5, 95.7, 116.4], "iao_charge": -0.88, "iao_charge_in_the_clean_stack": -0.86}, {"atom": "La17", "bonds_angstrom": {"O190": 2.303, "O146": 2.36, "O153": 2.409, "O89": 2.531, "O48": 2.551, "O54": 2.623}, "iao_charge": 1.13, "iao_charge_in_the_clean_stack": 1.1}, {"atom": "O142", "bonds_angstrom": {"La24": 2.288, "La31": 2.3, "La27": 2.38}, "bond_angles_degrees": [105.8, 116.0, 136.2], "iao_charge": -0.69, "iao_charge_in_the_clean_stack": -0.74}, {"atom": "La36", "bonds_angstrom": {"O45": 2.23, "O157": 2.334, "O151": 2.427, "O181": 2.579, "O60": 2.648, "O70": 2.761, "O180": 3.067}, "iao_charge": 1.22, "iao_charge_in_the_clean_stack": 1.21}], "new_bonds_angstrom": {"La4–O54": 2.63, "La5–O38": 2.86, "La5–O78": 3.15, "La17–O89": 2.53, "La25–O185": 2.85, "La34–O62": 2.87, "La36–O180": 3.07, "O38–La196": 2.23, "O64–La196": 2.19, "O166–La196": 2.62, "O180–La196": 2.45, "O185–La196": 2.31, "O190–La196": 2.76}, "broken_bonds_angstrom": {"La5–O54": 3.84, "La17–O142": 3.63, "La36–O54": 3.18}, "largest_move_of_a_host_atom_angstrom": {"within 5 Å": 1.13, "beyond": 0.85}, "included_correction_for_periodic_images_eV": 0.01, "near_atoms_angstrom": {"La196": [0.0, 0.0, 0.0], "O64": [-0.11, -1.85, -1.17], "O38": [-2.0, -0.2, 0.97], "O185": [2.08, -0.24, 0.99], "O180": [-0.57, 2.36, -0.36], "O166": [1.5, 1.29, -1.71], "O190": [-1.79, 0.37, -2.07], "Si94": [0.6, 2.63, -1.44], "Si102": [-2.89, -1.53, 0.99], "Si101": [2.37, -1.12, 2.28], "O136": [0.99, -1.18, 3.21], "La5": [-2.92, 1.88, -0.76], "La34": [-1.88, -2.05, -2.63], "La1": [1.67, -2.91, -2.01], "O63": [-3.27, -2.14, -0.46], "La25": [3.71, 0.37, -1.26], "O46": [-2.19, -2.8, 1.78], "O151": [1.47, 3.82, -0.78], "O54": [0.02, 3.12, -2.88], "O157": [1.09, -4.13, 0.37], "La17": [-1.64, 1.48, -4.08], "O186": [-4.77, 0.5, -0.48], "O89": [-1.9, -0.95, -4.73], "La4": [2.17, 2.28, -4.15], "O181": [-2.75, 4.42, -0.44], "O48": [-3.48, 2.73, -2.82], "O45": [-1.44, -4.6, -2.39], "O146": [0.36, 1.23, -5.3], "La36": [-0.38, 5.4, -0.7], "O60": [-1.11, -5.32, 1.83], "O70": [1.59, -5.07, -2.56], "O78": [-4.83, 3.64, 1.04], "La31": [0.16, -5.09, -4.49], "O153": [-3.25, 2.01, -5.8], "La24": [-3.42, 5.25, -3.11], "O142": [-1.93, 5.02, -4.84], "La27": [-3.23, 4.37, -6.72]}}, "higher_forms_without_the_electronic_search": {"r²SCAN": [{"eV_higher": 0.25, "net_spin_moment_mu_B": 0, "new_bonds_angstrom": {"La5–O38": 2.59, "La25–O185": 2.75, "O38–La196": 2.25, "O46–La196": 3.04, "O64–La196": 2.2, "O136–La196": 2.76, "O157–La196": 2.92, "O180–La196": 2.4, "O185–La196": 2.34}, "broken_bonds_angstrom": {"La34–O126": 3.56}}]}}], "to_add_to_HSE06's_formation_energies_eV": {"with La from amorphous La₂O₃ that is in equilibrium with the element O": 8.48, "with Si from amorphous SiO₂ that is in equilibrium with the element O": -8.58}, "charges_tried_and_not_held": {"HSE06": {"0": "the charge or a change of bonds went elsewhere in the stack"}, "r²SCAN": {"+4": "a hole lay in the stack's own filled states, wholly or in part", "+2": "a hole lay in the stack's own filled states, wholly or in part", "+1": "the charge or a change of bonds went elsewhere in the stack", "0": "the charge or a change of bonds went elsewhere in the stack"}}, "agreement_of_the_functionals": {"formation_energies_of_one_sign": "1 of 1"}, "run_times": ["r²SCAN relaxation in our DFT code (195 atoms): 94 s on 16 vCPUs (AMD EPYC).", "search of the defect's forms with the learned potential PET-MAD, 2 runs (195 atoms): 229 to 293 s each on 16 vCPUs (AMD EPYC).", "r²SCAN single point with a search for lower states in our DFT code (195 atoms): 114 s on 16 vCPUs (AMD EPYC).", "r²SCAN rough single points on the proposed forms in our DFT code, 2 runs (195 atoms): 112 to 137 s each on 16 vCPUs (AMD EPYC 9755, Intel Xeon 6975P-C).", "r²SCAN relaxation in our DFT code, 12 runs (195 atoms): 13 to 42 s each on one H100.", "relaxations with a learned potential, and not DFT, 2 runs (195 atoms): 6 to 15 s each on one shared H100.", "r²SCAN single point with a search for lower states in our DFT code (195 atoms): 12 s on one H100.", "HSE06 relaxation in our DFT code (195 atoms): 438 s on 16 vCPUs (AMD EPYC).", "HSE06 single point with a search for lower states in our DFT code (195 atoms): 28 s on one H200.", "HSE06 relaxation in our DFT code, 4 runs (195 to 390 atoms): 19 to 86 s each on one H100.", "HSE06 single point with a search for lower states in our DFT code (195 atoms): 30 s on one H100.", "HISS single point with a search for lower states in our DFT code (195 atoms): 44 s on one H100.", "HISS single point with a search for lower states in our DFT code (195 atoms): 43 s on one H200.", "TASK single point with a search for lower states in our DFT code (195 atoms): 11 s on one H100.", "TASK single point with a search for lower states in our DFT code (195 atoms): 116 s on 16 vCPUs (AMD EPYC)."]}